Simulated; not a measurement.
{"formula": "La6Ga2Ge", "space_group": "Immm", "property": "relaxed structure and formation energy", "method": {"name": "r²SCAN", "program": "dft", "known_error": "On alloys and other crystals with few anions or none in our tests, it missed measured formation enthalpies by 0.05 eV per atom and volumes by 1.5% on average. Its competing phases and elements may have used any of our builds. Put on one zero, their energies agreed within 0.13 meV per atom in nine of ten, but about one magnetic run in fifty ended in another state."}, "notes": ["A learned potential took the relaxation's first steps, and DFT finished it. No distortion of lower symmetry was looked for, except any that an order of spins or orbitals brings, so the crystal may be unstable against one.", "The hull is built from a list of measured and predicted phases of these elements, in the same method. Most of those were relaxed by a learned potential and then loosely by DFT, which in a few left the potential's cell as it was.", "The states at the Fermi level are averaged over about 0.1 eV.", "A label such as La1 counts that element's sites, in the structure's order.", "The formation energy is relative to double hcp La, α-Ga and diamond Ge.", "Our list of phases has no other structure of this formula, so none was compared."], "caution": "Some of these results are doubtful; see the notes after them.", "structure": {"cell": {"a": 10.02, "b": 10.422, "c": 10.733}, "sites": [["La", "8l", 0, 0.3051, 0.2454], ["La", "8m", 0.2109, 0, 0.1692], ["La", "8n", 0.2645, 0.3281, 0], ["Ga", "4g", 0, 0.133, 0], ["Ga", "4i", 0, 0, 0.3808], ["Ge", "2b", 0, 0.5, 0.5], ["Ge", "2d", 0.5, 0, 0.5]], "relaxed_in": "r²SCAN", "before_relaxation": {"source": "a calculated one from the Alexandria database", "space_group": "Immm", "cell": {"a": 10.039, "b": 10.371, "c": 10.676}, "sites": [["La", "8l", 0, 0.3052, 0.252], ["La", "8m", 0.2122, 0, 0.168], ["La", "8n", 0.2633, 0.3271, 0], ["Ga", "4g", 0, 0.137, 0], ["Ga", "4i", 0, 0, 0.3788], ["Ge", "2b", 0, 0.5, 0.5], ["Ge", "2d", 0.5, 0, 0.5]]}}, "values": {"formation_energy_eV_per_atom": -0.501, "energy_above_hull_meV_per_atom": 88, "cohesive_energy_eV_per_atom": 4.18, "band_gap_eV": 0.0, "states_at_fermi_level_per_eV_per_atom": 0.87, "unenhanced_sommerfeld_coefficient_mJ_per_K2_per_mol_of_atoms": 2.05, "density_g_per_cm3": 6.2, "volume_Å3_per_atom": 31.13, "magnetic_order": "ferromagnetic", "kind_of_order_is_decided_in_this_method": false, "net_moment_μB_per_formula_unit": 0.47, "dimensions_of_bonding": 3, "is_polar": false, "nearest_neighbours_Å": {"Ga–Ga": 2.56, "La–Ga": 3.1, "La–Ge": 3.2}, "neighbours": {"La1": "2 Ga at 3.19 and 3.50 Å, 2 Ge at 3.33 and 3.41 Å and 8 La at 3.66 to 3.90 Å", "La2": "3 Ga (1 at 3.10 and 2 at 3.11 Å), 1 Ge at 3.42 Å and 9 La at 3.63 to 3.98 Å", "La3": "2 Ge at 3.20 and 4.15 Å, 3 Ga (2 at 3.23 and 1 at 3.34 Å) and 9 La at 3.58 to 3.98 Å", "Ga1 and Ga2": "1 Ga at 2.56 to 2.77 Å and 8 La at 3.10 to 3.50 Å", "Ge1": "12 La (4 at 3.41, 4 at 3.42 and 4 at 4.15 Å) [distorted icosahedron]", "Ge2": "8 La (4 at 3.20 and 4 at 3.33 Å)"}, "shortest_distances_of_other_pairs_Å": {"Ga–Ge": 3.82}, "lowest_mixture_of_other_formulas": [{"formula": "La5Ga3", "space_group": "P4/ncc", "share_of_atoms": 0.518, "formation_energy_eV_per_atom": -0.557, "structure_is_from": "the Materials Project"}, {"formula": "La7Ge3", "space_group": "P6_3mc", "share_of_atoms": 0.37, "formation_energy_eV_per_atom": -0.696, "structure_is_from": "Alexandria"}, {"formula": "La3Ga", "space_group": "P2_1/c", "share_of_atoms": 0.111, "formation_energy_eV_per_atom": -0.38, "structure_is_from": "our own calculations"}], "energy_above_that_mixture_meV_per_atom": 88}, "notes_on_the_results": {"notes": ["The magnetic order is undecided, since the lowest states are too close to rank with confidence. DFT often gives a metal weak moments that the real one lacks, so this one's may not be real."]}, "run_times": {"relaxation_and_ground_state": ["The learned potential PET-MAD, first guess at the structure, which DFT may not use (18 atoms): 17 s on 4 vCPUs (AMD EPYC).", "r²SCAN single point, 2 runs (18 atoms): 42 s (72 k-points, light settings) and 1.9 min (3×3×3 k-mesh, spin-polarised) on 4 vCPUs (Intel Xeon).", "r²SCAN single point, 10 runs: from 25 s (18 atoms, 192 k-points) to 3.8 min (18 atoms, 72 k-points, spin-polarised, light settings) on 16 vCPUs (Intel Xeon), summing to 17 min.", "r²SCAN relaxation (18 atoms, 72 k-points, spin-polarised, 7 steps): 2.5 min on 16 vCPUs (Intel Xeon).", "r²SCAN single point with band energies (18 atoms, 192 k-points, bands at 90 k-points, spin-polarised): 4.4 min on 16 vCPUs (Intel Xeon).", "Together these used 6.7 vCPU-hours."]}}